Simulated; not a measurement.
{"formula": "Sm2SCl4", "space_group": "C2/c", "property": "Seebeck coefficient against doping and temperature", "of": {"carriers": "holes"}, "method": {"name": "Boltzmann equation at a constant relaxation time, on r²SCAN's bands with spin–orbit coupling", "program": "VASP 6.6.1 and BoltzTraP2 26.3.1", "known_error": "In our only tests with gaps over 1 eV in r²SCAN, on three oxides and TiCoSb, whose gaps reach 2.2 eV, it fell short of all 14 measured coefficients, typically by a third."}, "notes": ["The bands are VASP's, with its own PAW files, since our DFT code can't give spin–orbit coupling with the PAW files that we made to hold 4f in the core. So their gap without the coupling can differ from the ground state's.", "BoltzTraP2 interpolated the bands from 168 k-points that symmetry leaves distinct, and misses further points near the edges by about 1 meV.", "Each mass is that of one parabolic band with as many holes and the same conductivity or Seebeck coefficient.", "The values without an axis are for grains of all orientations side by side. In so low a symmetry the axes are the conductivity's principal ones, which are found anew at each doping and temperature.", "While one sign of carrier conducts, the coefficient depends on how the relaxation time changes with energy, and not on its length. The second set of values has scattering in proportion to the density of states, which in doped crystals missed measurements by more, nearly always falling short, and sometimes had the wrong sign.", "Doping only moves the Fermi level in the static crystal's bands, which is crude at 10²¹ per cm³. Phonon drag and polarons are left out, and whether the crystal can be so doped or so heated isn't calculated.", "The remaining notes are on the crystal's structure and ground state.", "Sm is calculated as trivalent, with its 4f electrons held in the core, so their moment and levels are left out. Its PAW file is pslibrary's, regenerated with an added f projector that was set by agreement with VASP.", "Sm's empty 4f level may really lie below the conduction band, and narrow the gap.", "The gap in r²SCAN is usually too narrow, unless a real 4f level lies inside it."], "caution": "Some of these results are doubtful; see the notes after them.", "structure": {"cell": {"a": 15.259, "b": 6.429, "c": 7.032, "beta": 98.06}, "sites": [["Sm", "8f", 0.1073, 0.2072, 0.0778], ["S", "4e", 0, 0.9347, 0.25], ["Cl", "8f", 0.0885, 0.3952, 0.4245], ["Cl", "8f", 0.2202, 0.0804, 0.8198]], "relaxed_in": "r²SCAN", "starting_structure": "a measured one from the Crystallography Open Database"}, "values": {"net_doping_per_cm3": [1e+18, 1e+19, 1e+20, 1e+21], "seebeck_coefficient_microvolt_per_K": {"300 K": [698, 500, 303, 118], "600 K": [767, 568, 370, 175], "900 K": [800, 602, 404, 206]}, "seebeck_coefficient_with_scattering_by_density_of_states_microvolt_per_K": {"300 K": [642, 444, 251, 88], "600 K": [747, 549, 353, 171], "900 K": [799, 601, 403, 212]}, "seebeck_coefficient_by_axis_microvolt_per_K": {"best conducting": {"300 K": [706, 508, 311, 124], "600 K": [766, 568, 370, 172], "900 K": [795, 597, 398, 199]}, "second": {"300 K": [685, 487, 289, 102], "600 K": [763, 565, 367, 177], "900 K": [805, 606, 408, 213]}, "third": {"300 K": [702, 504, 308, 131], "600 K": [773, 575, 377, 181], "900 K": [806, 608, 409, 211]}}, "conductivity_over_relaxation_time_1e18_per_ohm_m_s": {"300 K": [0.0083, 0.082, 0.8, 6.4], "600 K": [0.0056, 0.056, 0.55, 4.9], "900 K": [0.0045, 0.045, 0.45, 4.1]}, "conductivity_over_relaxation_time_by_axis_1e18_per_ohm_m_s": {"best conducting": {"300 K": [0.012, 0.12, 1.2, 9.7], "600 K": [0.0083, 0.083, 0.82, 7.4], "900 K": [0.0066, 0.066, 0.65, 6.0]}, "second": {"300 K": [0.009, 0.09, 0.87, 6.3], "600 K": [0.0057, 0.057, 0.56, 4.8], "900 K": [0.0046, 0.046, 0.45, 4.2]}, "third": {"300 K": [0.004, 0.04, 0.39, 3.2], "600 K": [0.0029, 0.029, 0.28, 2.6], "900 K": [0.0024, 0.024, 0.24, 2.2]}}, "fermi_level_below_the_valence_band_top_eV": {"300 K": [-0.15, -0.09, -0.03, 0.05], "600 K": [-0.36, -0.24, -0.12, 0.01], "900 K": [-0.58, -0.41, -0.23, -0.03]}, "conductivity_mass_in_electron_masses": {"300 K": [3.4, 3.4, 3.5, 4.4], "600 K": [5.0, 5.0, 5.1, 5.7], "900 K": [6.2, 6.2, 6.3, 6.8]}, "seebeck_mass_in_electron_masses": {"300 K": [4.9, 4.9, 4.8, 4.4], "600 K": [4.1, 4.1, 4.1, 3.9], "900 K": [3.6, 3.6, 3.6, 3.4]}, "highest_power_factor_over_relaxation_time_1e10_W_per_m_K2_s": {"300 K": 11, "600 K": 15, "900 K": 18}, "doping_at_that_power_factor_per_cm3": {"300 K": 4e+20, "600 K": 9e+20, "900 K": 1e+21}, "seebeck_coefficient_at_that_power_factor_microvolt_per_K": {"300 K": 179, "600 K": 185, "900 K": 206}, "gap_of_these_bands_eV": 3.9}, "ground_state": {"method": "r²SCAN", "program": "our DFT code", "energy_above_hull_meV_per_atom": 2, "magnetic_order_without_4f_moments": "none"}, "notes_on_the_results": {"notes": ["The bands have a gap of 3.90 eV, against a gap of 3.92 eV without spin–orbit coupling. The 4f electrons of Sm are held in the core. That leaves out their moments, which would scatter the carriers, and their levels, which may lie in the gap and trap them.", "Within 0.3 eV of their top, the valence bands have maxima at a point near k = (0.02, 0.42, 0) (2 valleys), at Γ (one valley, 0.01 eV lower), at Γ (one valley, 0.07 eV lower) and at Γ (one valley, 0.27 eV lower). Here k is in the reciprocal axes of the conventional cell. Valleys with a barrier of under 15 meV between them count as one.", "The highest power factor is sought among the dopings of 10¹⁷ to 10²¹ per cm³ that give the coefficient the carriers' own sign, and leave the Fermi level within 0.5 eV of the gap. At 900 K it is still rising at one of those limits."]}, "run_times": {"this_property": ["VASP, r²SCAN single point (14 atoms, 15 k-points, light settings): 36 s on 4 vCPUs (AMD EPYC).", "VASP, r²SCAN single point (14 atoms, 75 k-points): 80 s on 16 vCPUs (AMD EPYC).", "VASP, r²SCAN single point with band energies (14 atoms, 30 k-points, bands at 153 k-points): 3.7 min on 16 vCPUs (Intel Xeon).", "VASP, r²SCAN+SOC single point with band energies, 2 runs (14 atoms, 30 k-points): 16 min (bands at 37 k-points) and 51 min (bands at 163 k-points) on 16 vCPUs (AMD EPYC).", "BoltzTraP2, band interpolation and Boltzmann transport (14 atoms, 17 bands, 168 irreducible k-points): 2 s on 4 vCPUs (AMD EPYC).", "BoltzTraP2, band interpolation and search for valleys (14 atoms, 17 bands, 168 irreducible k-points): 1 s on 4 vCPUs (AMD EPYC).", "Together these used 19 vCPU-hours."]}}